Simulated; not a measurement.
{"subject": "InP with As on 1.56% of the P sites (3.1×10²⁰ cm⁻³)", "series": ["Dopants on 1.56% of the P sites of InP (3.1×10²⁰ cm⁻³)", "As on P in InP"], "host": {"name": "InP", "space_group": "F-43m", "conventional_vectors_ang": {"a": [5.886, 0.0, 0.0], "b": [0.0, 5.886, 0.0], "c": [0.0, 0.0, 5.886]}, "about": "Its lattice was relaxed beforehand in our DFT code, with r²SCAN+rVV10.", "conduction_edge_at": "Γ", "valence_edge_at": "Γ"}, "cell": {"about": "One neutral dopant in a periodic cell with the undoped lattice, so the dopants form an ordered array, all of them substitutional, with no pairs, clusters or compensating defects. It doesn't show whether so much can be dissolved, or how much of it would be active in a real sample. In particular, one neutral dopant can't form a negative DX centre by taking another's electron.", "formula": "In64P63As", "nearest_dopants_apart_ang": 16.6, "vectors_ang": [[0.0, 11.771, 11.771], [11.771, 0.0, 11.771], [11.771, 11.771, 0.0]]}, "structure": {"method": "r²SCAN in VASP 6.6.1 (our patched build), on a k-mesh of 3×3×3, through Γ, with our own optimiser. PBEsol first relaxed 6 starts with no symmetry in a cell of 64 atoms: the dopant on its site, with its neighbours moved out or in, with a bond broken in either of two ways, and shaken. r²SCAN then relaxed the lowest few there, each with the symmetry that it nearly had, and the best once more with no symmetry and a bond stretched. The lowest, and up to three others that might be lower at this concentration, were then relaxed in this cell. A form with less symmetry is taken only if it's lower by about 0.03 eV. In r²SCAN, a dopant whose valence differs from the replaced atom's began with a moment, and unless one is given lost it, or was lower without it. A hybrid's own relaxation, which wasn't run, might trap a carrier that this leaves free.", "site": "P site, beside 4 In", "point_group": "-43m", "keeps_the_site's_symmetry": true, "dopant's_move_ang": 0.0, "bonds_ang": ["In 2.608", "In 2.608", "In 2.608", "In 2.608"], "the_replaced_atom's_bonds_ang": ["In 2.549", "In 2.549", "In 2.549", "In 2.549"], "atoms_near_the_dopant_ang": ["As 0.000 0.000 0.000", "In -1.506 1.506 1.506", "In 1.506 -1.506 1.506", "In -1.506 -1.506 -1.506", "In 1.506 1.506 -1.506", "P 2.954 2.954 0.001", "P -2.954 -2.954 0.001", "P 2.954 0.001 2.954", "P -0.001 -2.954 2.954", "P -2.954 0.001 -2.954", "P -0.001 2.954 -2.954", "P 0.001 2.954 2.954", "P -2.954 -0.001 2.954", "P -2.954 2.954 -0.001", "P 0.001 -2.954 -2.954", "P 2.954 -0.001 -2.954", "P 2.954 -2.954 -0.001"]}, "lattice_strain": {"method": "r²SCAN in VASP 6.6.1 (our patched build): the doped cell's stress, less the undoped cell's and corrected for the plane waves' cutoff and the forces left on its atoms, over the host's stiffness. This is the strain that would free the cell, to first order, averaged over the dopant's orientations. It includes the free carriers' own effect. The bands below are at the undoped lattice, and the gap's further change is the undoped host's under this strain, in r²SCAN.", "known_error": "Against measured lattices, for 17 dopants in Si, Ge, diamond, GaAs, GaSb and two oxides, the median error in the strain over the dopants' density was 0.25 Å³, or 9%, with every sign right, which passed our check. In those oxides, Nb's in SrTiO₃ was 1% too large, and Sn's in In₂O₃ 37% too small. It has no layered host.", "mean_linear_strain_percent": 0.053, "linear_strain_over_the_dopants'_density_ang3": 1.72, "gap's_further_change_eV": -0.009}, "bands": {"method": "Each method is a self-consistent run in VASP 6.6.1 (our patched build) on the structure above, with a Gaussian smearing of 0.08 eV and no spin–orbit coupling. Our own script unfolds its orbitals by projecting them on the host's Bloch states. A doped cell's band edge is where most of the weight of the host's edge state has gone, so the dopant's own states may lie in the gap beyond it. Where the dopant splits degenerate states, an edge or valley is the mean of those that fold onto one k-point of the cell. Changes are from the same cell with no dopant, and an edge's own shift is against the mean potential at the cores of the host's atoms beyond the dopant's neighbours. A share on an atom is that of the weight within all the atoms' spheres. Carriers count as free where over half of their orbital (or 35%, if that gives a whole number of them) lies on the host's few states nearest the edge, or nearly all on its nearest dozen, and the edge itself holds some. Two filled orbitals that share one such state evenly count as one. The plane waves reach 330 eV, with the PAW files As_GW, In_d_GW and P_GW. The array folds host states near the conduction edge onto each other, and the dopant's self-consistent potential mixes them. The scattering potential is the root-mean-square matrix element between those that first become nearly level, about 0.88 eV from the edge and 0.93 Å⁻¹ apart, times the cell's volume. Where a second band is nearly level at the same wavevector, the mean includes the element with it too, which may be zero by symmetry. In the Born approximation the rate of scattering between them goes as its square. It isn't a mobility, and says nothing of scattering between other states. It's left out where the dopant mixes them strongly with further levels.", "known_error": "For 11 isovalent dopants in tetrahedral hosts and In₂O₃, HSE06's change of gap, with the lattice free, always had the measured sign, and a median error of 0.02 eV, or 18% (15 to 34% in the meta-GGAs). It missed our check on the differences between one host's dopants. In our tests on F in ZnO and Al in Si, a cutoff of 620 eV with finer grids moved the meta-GGAs' change of gap, Fermi level and mass by at most 1%. For Al in 54 atoms of Si, a finer k-mesh moved HSE06's by 3%, 1% and under 1%. The array's shape matters. For 147 dopants in two shapes of cell, scaled to one concentration, r²SCAN's change of gap differed by a median of 0.012 eV (28% of it), and for one in ten by over 0.04 eV, or more than its own size. ", "r²SCAN, a meta-GGA": {"k_mesh": "3×3×3, through Γ", "spin": "It was run without spin.", "outcome": "It gives no free carriers.", "gap_change_eV": -0.008, "conduction_edge": {"shift_eV": 0.0, "weight_kept_percent": 100, "on_the_dopant_percent": 0.6}, "valence_edge": {"shift_eV": 0.008, "weight_kept_percent": 100, "on_the_dopant_percent": 1.6}, "gap_between_the_cell's_filled_and_empty_bands_at_the_k_points_run_eV": 1.069, "conduction_band_at_the_level_that_one_electron_for_each_dopant_would_reach": {"slope_over_the_undoped_band's": 1.0, "at_each_pair_of_k_points": [1.0, 1.0, 1.01, 1.0], "with_only_the_seven_nearest_put_down_to_the_array": 1.0, "with_the_array's_own_slowing": 1.0, "weight_kept_percent": 100, "on_the_dopant_percent": 0.5, "mostly_in_its_shell": "s", "on_the_replaced_atom_when_undoped_percent": 0.6}, "scattering_potential_for_electrons_eV_ang3": 11.0}, "TASK, a meta-GGA made for band gaps": {"k_mesh": "3×3×3, through Γ", "spin": "It was run without spin.", "outcome": "It gives no free carriers.", "gap_change_eV": -0.011, "conduction_edge": {"shift_eV": -0.001, "weight_kept_percent": 100, "on_the_dopant_percent": 0.7}, "valence_edge": {"shift_eV": 0.01, "weight_kept_percent": 100, "on_the_dopant_percent": 1.7}, "gap_between_the_cell's_filled_and_empty_bands_at_the_k_points_run_eV": 1.804, "conduction_band_at_the_level_that_one_electron_for_each_dopant_would_reach": {"slope_over_the_undoped_band's": 1.0, "at_each_pair_of_k_points": [1.0, 1.0, 1.0, 1.0], "with_only_the_seven_nearest_put_down_to_the_array": 1.0, "with_the_array's_own_slowing": 1.0, "weight_kept_percent": 100, "on_the_dopant_percent": 0.6, "mostly_in_its_shell": "s", "on_the_replaced_atom_when_undoped_percent": 0.7}, "scattering_potential_for_electrons_eV_ang3": 12.0}, "LAK, a meta-GGA made for gaps and bonding": {"k_mesh": "3×3×3, through Γ", "spin": "It was run without spin.", "outcome": "It gives no free carriers.", "gap_change_eV": -0.009, "conduction_edge": {"shift_eV": 0.001, "weight_kept_percent": 100, "on_the_dopant_percent": 0.7}, "valence_edge": {"shift_eV": 0.01, "weight_kept_percent": 100, "on_the_dopant_percent": 1.8}, "gap_between_the_cell's_filled_and_empty_bands_at_the_k_points_run_eV": 1.59, "conduction_band_at_the_level_that_one_electron_for_each_dopant_would_reach": {"slope_over_the_undoped_band's": 1.0, "at_each_pair_of_k_points": [1.0, 1.0, 1.0, 1.0], "with_only_the_seven_nearest_put_down_to_the_array": 1.0, "with_the_array's_own_slowing": 1.0, "weight_kept_percent": 100, "on_the_dopant_percent": 0.5, "mostly_in_its_shell": "s", "on_the_replaced_atom_when_undoped_percent": 0.6}, "scattering_potential_for_electrons_eV_ang3": 11.0}, "no_result": {"HSE06": "It wasn't run in this cell."}, "agreement": "The methods agree on the number of free carriers. At the undoped lattice the gap changes by no more than 0.01 eV in r²SCAN and LAK, and narrows in TASK."}, "run_times": ["PBEsol relaxation of a doped cell in VASP, 6 runs (64 atoms): 184 to 590 s each on 8 vCPUs (AMD EPYC, Intel Xeon).", "r²SCAN relaxation of a doped cell in VASP (64 atoms): 498 s on 16 vCPUs (AMD EPYC).", "r²SCAN relaxation of a doped cell in VASP, 2 runs (64 to 128 atoms): 2,039 to 3,132 s each on 32 vCPUs (AMD EPYC).", "r²SCAN bands of the doped cell in VASP (128 atoms): 2,327 s on 32 vCPUs (AMD EPYC).", "r²SCAN bands of the undoped cell in VASP (128 atoms): 4,084 s on 32 vCPUs (AMD EPYC).", "TASK bands of the doped cell in VASP (128 atoms): 4,514 s on 32 vCPUs (Intel Xeon).", "TASK bands of the undoped cell in VASP (128 atoms): 3,160 s on 32 vCPUs (AMD EPYC).", "LAK bands of the doped cell in VASP (128 atoms): 4,564 s on 32 vCPUs (AMD EPYC).", "LAK bands of the undoped cell in VASP (128 atoms): 3,393 s on 32 vCPUs (AMD EPYC).", "r²SCAN stress of the doped cell in VASP (128 atoms): 2,233 s on 32 vCPUs (Intel Xeon).", "r²SCAN stress of the undoped cell in VASP (128 atoms): 2,832 s on 32 vCPUs (AMD EPYC)."]}